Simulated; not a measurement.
{"series": "MoF6* + H* → MoF5* + HF* on Mo₃Si(110)", "what_changes": "the layer that covers the face", "about": "These values are gathered from the members' own records, and the series may have further members that aren't given here. A pair of members is compared in the methods that have both. The methods disagree on it if two put it in opposite orders, each by more than any stated margin, and it's otherwise too close to tell if one is within that margin. Signs are counted likewise. A percentage is null where the mean size is within the margin. Agreement between methods doesn't show that they're right.", "quantities": [{"quantity": "the top above the reactants, in eV", "methods_and_checks": ["Plane-wave PAW DFT. rev-vdW-DF2 made the structures and vibrations, from starts that learned potentials proposed, and r²SCAN+rVV10, optB88-vdW and RPBE are single points on those structures. optB88-vdW is close kin to rev-vdW-DF2, so their agreement shows little. RPBE has no dispersion, so it binds large fragments too weakly, to the slab and to each other. A star marks what is adsorbed. Energies are electronic, with no zero-point energy unless they say so. PET-MAD ran with D3 dispersion. A covered cell keeps its whole layer, and no barrier to getting through that is counted. Against 15 barriers of small molecules on Ru, Rh, Ir and NiAl, derived from measurements (three are those of functionals that match molecular beams, one of them RPBE), the mean absolute error was 0.41 eV (46% of the mean size) in rev-vdW-DF2, 0.50 (55%) in r²SCAN+rVV10, 0.35 (39%) in optB88-vdW and 0.16 (18%) in RPBE. On average rev-vdW-DF2 put the 7 from the gas 0.56 eV (77%) too low, the 5 splittings on the surface 0.29 eV (31%) too low and the 3 recombinations 0.28 eV (22%) too high. In rev-vdW-DF2, 29 differences between them of over 0.2 eV (0.87 on average) were 58% off, and 86% had the right sign. So rev-vdW-DF2 missed our pass mark (0.2 eV and 25%, with differences under 50% off and 85% right in sign). RPBE met it. Trends between faces are barely tested. No measured case had a halogen, a precursor or a large ligand, or was on Mo or a silicide. That check is of clean faces. Among spectators only two values were checked, water's binding among O on Ru and CO's barrier to burning among O on Rh (with 0.44 of a layer, against the measured 0.5), and the mean absolute error was 0.18 eV (20% of the mean size) in rev-vdW-DF2, 0.33 (37%) in r²SCAN+rVV10, 0.18 (21%) in optB88-vdW and 0.27 (30%) in RPBE. These are too few for a pass."], "members": [{"member": "none", "rev-vdW-DF2": 1.49, "r²SCAN+rVV10": 1.77, "optB88-vdW": 1.58, "RPBE": 1.79}, {"member": "H*, 20 in the cell, or 14.8 a nm²", "note": "Its own record lists doubts. ", "rev-vdW-DF2": 1.87, "r²SCAN+rVV10": 2.07, "optB88-vdW": 2.02, "RPBE": 2.09}], "agreement": {"margin": 0.05, "all methods but RPBE": {"on_each_member's_sign": {"agree": 2, "disagree": 0}, "on_each_pair's_order": {"agree": 1, "disagree": 0}}, "all methods": {"on_each_member's_sign": {"agree": 2, "disagree": 0}, "on_each_pair's_order": {"agree": 1, "disagree": 0}}, "r²SCAN+rVV10 against rev-vdW-DF2": {"on_each_member's_sign": {"agree": 2, "disagree": 0}, "on_each_pair's_order": {"agree": 1, "disagree": 0}, "mean_difference": 0.24, "mean_absolute_difference_as_percent_of_the_mean_size": 14.3, "mean_absolute_difference_in_changes_between_members_as_percent_of_their_mean_size": 21.1}, "optB88-vdW against rev-vdW-DF2": {"on_each_member's_sign": {"agree": 2, "disagree": 0}, "on_each_pair's_order": {"agree": 1, "disagree": 0}, "mean_difference": 0.12, "mean_absolute_difference_as_percent_of_the_mean_size": 7.1, "mean_absolute_difference_in_changes_between_members_as_percent_of_their_mean_size": 15.8}, "RPBE against rev-vdW-DF2": {"on_each_member's_sign": {"agree": 2, "disagree": 0}, "on_each_pair's_order": {"agree": 1, "disagree": 0}, "mean_difference": 0.26, "mean_absolute_difference_as_percent_of_the_mean_size": 15.5, "mean_absolute_difference_in_changes_between_members_as_percent_of_their_mean_size": 21.1}}}]}